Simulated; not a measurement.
{"formula": "Sr3Al2Sn2", "space_group": "Immm", "property": "relaxed structure and formation energy", "method": {"name": "r²SCAN", "program": "dft", "known_error": "On alloys and other crystals with few anions or none in our tests, it missed measured formation enthalpies by 0.05 eV per atom and volumes by 1.5% on average."}, "notes": ["A learned potential took the relaxation's first steps, and DFT finished it. No distortion of lower symmetry was looked for, except any that an order of spins or orbitals brings, so the crystal may be unstable against one.", "The values with spin–orbit coupling rest on a further run, with no atom moved. All the others leave it out.", "The hull is built from a list of measured and predicted phases of these elements, in the same method. Most of those were relaxed by a learned potential and then loosely by DFT, which in a few left the potential's cell as it was.", "The states at the Fermi level are averaged over about 0.1 eV.", "A label such as Sr1 counts that element's sites, in the structure's order.", "Our list of phases has no other structure of this formula, so none was compared.", "r²SCAN puts grey tin, the reference for Sn, about 0.1 eV per atom too far below white tin, the metal (against the real difference in Mehl et al., arXiv:2010.07168). So a metal's formation energy can be about 0.1 eV too high for each Sn atom, as our fit to measured intermetallics also finds, with a wide scatter. That changes its energy above the hull only where elemental Sn is a competing phase."], "structure": {"cell": {"a": 4.493, "b": 4.989, "c": 19.94}, "sites": [["Sr", "2a", 0, 0, 0], ["Sr", "4j", 0.5, 0, 0.1824], ["Al", "4i", 0, 0, 0.4367], ["Sn", "4j", 0.5, 0, 0.3592]], "relaxed_in": "r²SCAN", "before_relaxation": {"source": "a measured one from the Crystallography Open Database", "space_group": "Immm", "cell": {"a": 4.465, "b": 4.944, "c": 19.795}, "sites": [["Sr", "2a", 0, 0, 0], ["Sr", "4j", 0.5, 0, 0.1832], ["Al", "4i", 0, 0, 0.4351], ["Sn", "4j", 0.5, 0, 0.3584]]}}, "values": {"formation_energy_eV_per_atom": -0.617, "energy_above_hull_meV_per_atom": 0, "cohesive_energy_eV_per_atom": 3.34, "band_gap_eV": 0.0, "states_at_fermi_level_per_eV_per_atom": 0.28, "unenhanced_sommerfeld_coefficient_mJ_per_K2_per_mol_of_atoms": 0.66, "density_g_per_cm3": 4.12, "volume_Å3_per_atom": 31.92, "magnetic_order": "none", "formation_energy_with_spin_orbit_eV_per_atom": -0.618, "band_gap_with_spin_orbit_eV": 0.0, "states_at_fermi_level_with_spin_orbit_per_eV_per_atom": 0.28, "dimensions_of_bonding": 3, "is_polar": false, "nearest_neighbours_Å": {"Al–Al": 2.52, "Al–Sn": 2.73, "Sr–Al": 3.44}, "neighbours": {"Sr1": "8 Al at 3.59 Å, 4 Sn at 3.76 Å and 4 Sr at 4.28 Å", "Sr2": "2 Al at 3.44 Å, 5 Sn (4 at 3.46 and 1 at 3.52 Å) and 6 Sr (2 at 4.28 and 4 at 4.30 Å)", "Al": "1 Al at 2.52 Å, 2 Sn at 2.73 Å and 6 Sr (2 at 3.44 and 4 at 3.59 Å)", "Sn": "2 Al at 2.73 Å (111° apart) and 7 Sr (4 at 3.46, 1 at 3.52 and 2 at 3.76 Å)"}, "lowest_mixture_of_other_formulas": [{"formula": "SrSn", "space_group": "Cmcm", "share_of_atoms": 0.429, "formation_energy_eV_per_atom": -0.795, "structure_is_from": "the Materials Project"}, {"formula": "SrAl4", "space_group": "I4/mmm", "share_of_atoms": 0.357, "formation_energy_eV_per_atom": -0.26, "structure_is_from": "the Materials Project"}, {"formula": "Sr2Sn", "space_group": "Pnma", "share_of_atoms": 0.214, "formation_energy_eV_per_atom": -0.753, "structure_is_from": "the Materials Project"}], "energy_above_that_mixture_meV_per_atom": -22}, "measured": ["Measured at an unlisted temperature: a = 4.465 Å, b = 4.944 Å and c = 19.795 Å (Zeitschrift für Naturforschung B 34, 1769, 1979; COD 7222228). The relaxed volume is 2.3% larger. In the measured cell, the relaxed fractional coordinates put every atom within 0.04 Å of its measured place.", "Measured: volume 31.21 Å³/atom (diffraction)."], "notes_on_the_results": {"notes": ["The formation energy is relative to fcc Sr (ferromagnetic in r²SCAN, unlike the real metal; the moments lower it by about 8 meV per atom), fcc Al and grey Sn.", "The relaxed crystal is itself among the listed phases, one from the Materials Project, and the Materials Project or the COD lists a sample in its space group.", "No moments survive from a start with parallel spins.", "Its electrons could fill whole bands, but these overlap the next by at least 1.32 eV."]}, "run_times": {"relaxation_and_ground_state": ["r²SCAN single point, 4 runs (7 atoms): from 9 s (160 k-points, light settings) to 14 s (384 k-points) on 4 vCPUs, summing to 48 s.", "r²SCAN relaxation (7 atoms, 160 k-points, 4 steps): 12 s on 16 vCPUs (AMD EPYC).", "r²SCAN single point with band energies (7 atoms, 200 k-points, bands at 220 k-points): 6 s on 16 vCPUs (AMD EPYC).", "r²SCAN single point with density of states (7 atoms, 144 k-points, 1,152-point k-mesh for the density of states): 6 s on 16 vCPUs (AMD EPYC).", "r²SCAN+SOC single point with density of states (7 atoms, 144 k-points, 1,152-point k-mesh for the density of states): 48 s on 16 vCPUs (AMD EPYC).", "Together these used 22 vCPU-minutes."]}}